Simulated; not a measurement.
{"formula": "Sc2I2Br", "space_group": "C2/m", "property": "effective masses", "method": {"name": "r²SCAN+rVV10 without spin–orbit coupling or phonons, as the bare bands' conductivity masses, averaged over each edge's carriers at 300 K", "program": "The DFT code and BoltzTraP2 26.3.1", "known_error": "We have no test on bands as narrow as its holes', whose masses depend strongly on the functional, and whose real carriers often hop as small polarons, while in our tests the electrons' masses of 12 semiconductors were 8% off HSE06's."}, "notes": ["A carrier's mass is the harmonic mean over directions.", "The distance to the next band is the least at one k-point, among the states within 0.1 eV of the edge.", "A density-of-states mass gives the effective density of states at 300 K, and can lie under the conductivity mass where a band isn't parabolic.", "Coordinates of k are in the reciprocal axes of the conventional cell."], "caution": "The crystal's structure or ground state is in some doubt; see the notes after the results.", "values": {"electron_mass_mₑ": 1.8, "electron_masses_by_direction_mₑ": {"along b": 1.2, "at 14° from a": 2.3, "at 14° from the normal to the ab plane": 2.9}, "electron_density_of_states_mass_mₑ": 2.6, "effective_density_of_conduction_states_at_300_K_per_cm3": 1e+20, "conduction_bottom_at": "near k = (0, 0.44, 0.5)", "distance_to_the_next_conduction_band_eV": 0.2, "hole_mass_mₑ": 3.5, "hole_masses_by_direction_mₑ": {"at 28° from the normal to the ab plane": 1.9, "along b": 5.1, "at 3° from [10−1]": 9.1}, "hole_density_of_states_mass_mₑ": 3.2, "effective_density_of_valence_states_at_300_K_per_cm3": 1.4e+20, "valence_top_at": "Γ", "distance_to_the_next_valence_band_eV": 0.15}, "structure": {"cell": {"a": 17.588, "b": 3.798, "c": 10.221, "beta": 109.08}, "sites": [["Sc", "4i", 0.0677, 0, 0.2382], ["Sc", "4i", 0.4212, 0, 0.0287], ["I", "4i", 0.2038, 0, 0.1435], ["I", "4i", 0.3724, 0, 0.543], ["Br", "4i", 0.0839, 0, 0.7733]], "relaxed_in": "r²SCAN+rVV10", "starting_structure": "a calculated one from the Open Quantum Materials Database"}, "ground_state": {"method": "r²SCAN+rVV10", "program": "dft", "energy_above_hull_meV_per_atom": 1, "magnetic_order": "none"}, "notes_on_the_results": {"notes": ["The remaining notes are on the crystal's structure and ground state.", "At its size, the gap in r²SCAN+rVV10 is typically 20 to 40% too narrow, by our tests, and can be under half the real one."]}, "run_times": {"this_property": ["r²SCAN+rVV10 single point with band energies, 5 runs (10 atoms, 81 k-points): from 5 s (bands at 56 k-points) to 13 s (bands at 320 k-points) on 16 vCPUs (AMD EPYC), summing to 45 s.", "r²SCAN+rVV10 single point with band energies (10 atoms, 81 k-points, bands at 1 k-point): 19 s on 4 vCPUs (Intel Xeon).", "BoltzTraP2, band interpolation and Boltzmann transport (10 atoms, 6 bands, 557 irreducible k-points): 7 s on 4 vCPUs (AMD EPYC).", "Together these used 14 vCPU-minutes."]}}